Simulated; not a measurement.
{"formula": "Tl2TbHoSe4", "space_group": "P2/m", "property": "band gap", "method": {"name": "HSE06, without phonons or spin–orbit coupling, but for the values that name the coupling", "program": "our DFT code", "known_error": "In our tests on six semiconductors with 4f electrons in the core, HSE06's gap was narrower than the measured one, mostly an edge of absorption, by 0.35 eV on average and by up to 0.6."}, "notes": ["Real 4f levels can lie within the gap, and absorb light below it.", "Coordinates of k are in the reciprocal axes of the conventional cell.", "The remaining notes are on the crystal's structure and ground state.", "Tb and Ho are calculated as trivalent, with their 4f electrons held in the core, so those moments and levels are left out. Their PAW files are pslibrary's, regenerated with an added f projector that was set by agreement with VASP.", "The ground state's values with spin–orbit coupling are our DFT code's without it, plus the changes that VASP finds in r²SCAN, since our DFT code can't add it with our PAW files that hold 4f electrons in the core."], "structure": {"cell": {"a": 7.15, "b": 4.128, "c": 8.055, "beta": 107.21}, "sites": [["Tl", "1a", 0, 0, 0], ["Tl", "1e", 0.5, 0.5, 0], ["Tb", "1f", 0, 0.5, 0.5], ["Ho", "1g", 0.5, 0, 0.5], ["Se", "2m", 0.2376, 0, 0.7063], ["Se", "2n", 0.267, 0.5, 0.2947]], "relaxed_in": "r²SCAN+rVV10", "starting_structure": "a calculated one from the Alexandria database"}, "values": {"band_gap_eV": 1.72, "gap_type": "indirect", "valence_top_at": "zone-boundary point k = (0, 0, 0.5)", "conduction_bottom_at": "zone-boundary point k = (0.5, 0.5, −0.5)", "least_direct_gap_eV": 1.81, "least_direct_gap_at": "zone-boundary point k = (0, 0, 0.5)", "band_gap_with_spin_orbit_eV": 1.64, "least_direct_gap_with_spin_orbit_eV": 1.76}, "ground_state": {"method": "r²SCAN+rVV10", "program": "our DFT code", "energy_above_hull_meV_per_atom": 0, "band_gap_eV": 1.41, "band_gap_with_spin_orbit_eV": 1.33, "magnetic_order_without_4f_moments": "none"}, "notes_on_the_results": {"notes": ["The gap with spin–orbit coupling is HSE06's, less the 0.08 eV that the coupling takes from the gap in VASP's r²SCAN on this structure. That is only an estimate. The least direct gap with it is estimated in the same way. The coupling can't be added in our DFT code, since our PAW files with 4f electrons in the core are only scalar-relativistic."]}, "run_times": {"this_property": ["Our DFT code, HSE06 single point with band energies (8 atoms, 72 k-points, bands at 3 k-points): 3.4 min on 16 vCPUs (Intel Xeon)."]}}